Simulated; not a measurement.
{"material": "W(110) on Li₂SiO₃(100) (lithium metasilicate structure)", "family": "metal films on oxides and halides", "design": {"metal": "W(110)", "substrate": "Li2SiO3(100)"}, "interface": "W(110) on Li₂SiO₃(100) (lithium metasilicate structure)", "metal_structure": "bcc", "model": "A clean film on a clean face, at 0 K. It is strained to a common cell with at least six of its atoms to a layer, and never to a smaller one or a multiple of that, even where the two lattices match, so it usually meets the face at many different sites. The work of adhesion is the work to part them, or twice the metal's surface energy if that is less. The contact angle follows from it by the Young–Dupré equation.", "method": "r²SCAN+rVV10 with PAW at 450 eV, in the DFT code. The learned potential PET-MAD searched for the face's reconstruction and the film's placing, and DFT relaxed the lowest that it found, with the ceramic's lower half held and the film's outer layers rigid. There is no dipole correction. Each material's crystal and surface energy, and an insulator's band edges, were calculated once beforehand, and aren't among this design's timed runs.", "check_against_measurements": {"summary": "The work of adhesion was compared with published wetting, mostly read at second hand (Harding 1970, Ogino 1973, Li 1992, Gladkikh 2015, and others). Nearly all is of liquid drops, whose works were divided by 0.78, the median ratio of the liquids' measured tensions to the calculated surface energies. On 46 pairs, changes were 0.73 J/m² off, against 0.84 for predicting none, but changes of substrate alone were no better than predicting none, and Fe, Co and Ni on silica came out about 1 J/m² too low. So the least change is supported only for a change of metal. A single contact angle, fitted to all pairs, does better, at 0.60. Pairs that reacted in the laboratory were left out, though some are allowed here, such as Ti on MgO. The angle was not scored, and the height and the barrier are unchecked. Three pairs that were found later, on Y₂O₃ and BaTiO₃, were missed by 0.4 to 0.6 J/m², and leave those figures nearly as they are. Only 16 of the listed crystals were compared, so the rest are unchecked, as are films of Sb, Bi and compounds.", "properties": {"work of adhesion": {"bar": "missed, with an error in a change of 0.73 J/m² where at most 0.45 was allowed, and 73% of signs right where 80% were needed", "least_change_taken_as_resolved": "0.8 J/m²"}}, "failed": {"a work of adhesion's change between two substrates": "an error in a change of 0.68 J/m², against a bar of 0.45 and 0.60 for predicting no change"}}, "known_limit": "The work to part is the strained film's, while the metal's surface energy is the unstrained one. The contact angle, the cap on the work of adhesion and any interface energy therefore mix the two, and may be biased where the strain changes the film's area by over 5%, as it does in this cell. The size of that bias wasn't calculated.", "work_of_adhesion_J_per_m2": 0.76, "work_to_part_J_per_m2": 0.76, "work_to_part_before_sides_relax_J_per_m2": 1.05, "work_to_part_by_PET_MAD_J_per_m2": 0.42, "given_back_as_sides_relax_J_per_m2": {"film": 0.21, "ceramic": 0.08}, "contact_angle_degrees": 144, "metal_surface_energy_J_per_m2": 3.91, "ceramic_surface_energy_mean_of_both_faces_J_per_m2": 0.81, "first_layer_above_highest_ceramic_atom_angstrom": 2.35, "first_layer_to_nearest_ceramic_atom": {"W–Li": {"least_angstrom": 2.64, "mean_angstrom": 2.81, "film_atoms": 10, "film_atoms_near_the_least": 9, "near_means_within_angstrom": 0.35}, "W–O": {"least_angstrom": 2.33, "mean_angstrom": 2.87, "film_atoms": 10, "film_atoms_near_the_least": 5, "near_means_within_angstrom": 0.35}, "W–Si": {"least_angstrom": 3.72, "mean_angstrom": 4.09, "film_atoms": 10, "film_atoms_near_the_least": 5, "near_means_within_angstrom": 0.35}}, "in_the_top_angstrom_of_a_cell_of_the_bare_face": "2 Li and 2 O", "area_angstrom2": 74.5, "film_principal_strains": [0.0343, 0.0192], "angle_as_laid_between_film_shortest_in_plane_bond_and_face_shortest_repeat_degrees": 0.0, "k_mesh": [4, 3, 1], "electron_barrier_with_HSE06_edges_eV": 2.61, "ceramic_HSE06_gap_on_its_mesh_eV": 7.23, "barrier_range_over_the_middle_atoms_eV": 0.31, "barrier_definition": "The bulk's HSE06 conduction edge, lined up on the electrostatic potential at the slab's middle atoms, less the slab's r²SCAN+rVV10 Fermi level. The range is the span of those atoms' line-ups. That span is between single sites of a thin, relaxed slab, and isn't the mean's error. In 173 test designs the innermost atoms alone moved the mean by at most about 0.25 eV.", "bulk_HSE06_and_r2SCAN_edges_seconds_on_16_CPUs": 12, "crystals": ["Li₂SiO₃ is indexed in Cmc21, with a = 9.319 Å, b = 5.339 Å, c = 4.650 Å, as DFT relaxed it. It started from the Crystallography Open Database's entry 1572506, which PET-MAD relaxed first."], "structure_relaxed_by_PET_MAD": {"cell_angstrom": [[-5.339, 4.65, 0.0], [-5.339, -9.301, 0.0], [0.0, 0.0, 27.591]], "elements": ["Li", "Li", "Li", "Li", "Li", "Li", "O", "O", "O", "O", "O", "O", "Si", "Si", "Si", "Si", "Si", "Si", "O", "O", "O", "O", "O", "O", "O", "O", "O", "O", "O", "O", "Li", "Li", "Li", "Li", "Li", "Li", "Li", "Li", "Li", "Li", "Li", "Li", "O", "O", "O", "O", "O", "O", "Si", "Si", "Si", "Si", "Si", "Si", "O", "O", "O", "O", "O", "O", "O", "O", "O", "O", "O", "O", "Li", "Li", "Li", "Li", "Li", "Li", "W", "W", "W", "W", "W", "W", "W", "W", "W", "W", "W", "W", "W", "W", "W", "W", "W", "W", "W", "W", "W", "W", "W", "W", "W", "W", "W", "W", "W", "W", "W", "W", "W", "W", "W", "W", "W", "W", "W", "W"], "positions_angstrom": [[-4.538, -6.996, 5.5], [-4.538, 2.305, 5.5], [-4.538, -2.346, 5.5], [-6.14, -4.671, 5.5], [-0.801, -0.02, 5.5], [-6.14, -0.02, 5.5], [-9.691, -4.212, 5.651], [-4.352, 0.438, 5.651], [-4.352, -4.212, 5.651], [-6.327, -1.887, 5.651], [-6.327, -6.538, 5.651], [-6.327, 2.763, 5.651], [-7.082, -2.292, 6.988], [-7.082, -6.943, 6.988], [-1.743, -2.292, 6.988], [-8.936, -4.618, 6.988], [-3.597, 0.033, 6.988], [-3.597, -4.618, 6.988], [-7.385, -3.95, 6.983], [-2.046, 0.701, 6.983], [-7.385, 0.701, 6.983], [-8.633, -1.625, 6.983], [-8.633, -6.275, 6.983], [-3.294, -1.625, 6.983], [-6.351, -1.914, 8.359], [-6.351, -6.565, 8.359], [-6.351, 2.736, 8.359], [-9.667, -4.24, 8.359], [-4.328, 0.411, 8.359], [-4.328, -4.24, 8.359], [-6.178, -4.645, 8.622], [-0.838, 0.006, 8.622], [-6.178, 0.006, 8.622], [-4.501, -6.97, 8.622], [-4.501, 2.331, 8.622], [-4.501, -2.32, 8.622], [-7.147, -2.334, 10.001], [-7.179, -7.002, 10.012], [-1.877, -2.31, 10.015], [-8.825, -4.647, 10.011], [-3.506, -0.024, 10.014], [-3.51, -4.651, 10.005], [-6.966, -4.223, 10.32], [-1.654, 0.396, 10.386], [-7.047, 0.419, 10.379], [-8.963, -1.929, 10.324], [-3.693, 2.751, 10.385], [-3.733, -1.925, 10.317], [-4.383, -6.974, 11.661], [-4.48, 2.29, 11.686], [-4.446, -2.27, 11.699], [-6.22, -4.677, 11.646], [-0.868, 0.063, 11.733], [-6.275, -0.018, 11.698], [-9.973, -3.985, 11.68], [-4.744, 0.649, 11.611], [-4.715, -3.937, 11.752], [-6.022, -1.669, 11.711], [-5.917, -6.318, 11.568], [-5.978, 3.043, 11.778], [-9.029, -1.854, 13.028], [-3.722, 2.517, 13.086], [-3.666, -1.749, 12.99], [-7.053, -4.497, 13.004], [-1.519, 0.642, 13.076], [-6.953, 0.428, 13.086], [-8.854, -4.881, 13.136], [-3.352, 0.214, 13.122], [-3.443, -4.665, 13.129], [-7.304, -2.554, 13.156], [-7.165, -6.767, 13.088], [-1.936, -2.372, 13.176], [-9.312, -7.049, 15.334], [-11.915, -6.189, 15.654], [-12.0, -8.978, 15.316], [-11.946, -11.708, 15.694], [-14.724, -5.271, 15.565], [-14.675, -8.036, 15.589], [-14.688, -10.839, 15.388], [-14.696, -13.584, 15.692], [-17.304, -9.87, 15.45], [-11.986, -3.439, 15.432], [-7.962, -6.189, 17.61], [-10.652, -5.248, 17.685], [-10.642, -8.035, 17.637], [-10.651, -10.78, 17.682], [-13.34, -4.283, 17.622], [-13.312, -7.125, 17.659], [-13.336, -9.881, 17.638], [-13.324, -12.668, 17.687], [-15.989, -8.988, 17.647], [-16.01, -11.727, 17.641], [-9.323, -7.098, 19.856], [-11.992, -6.168, 19.856], [-11.992, -8.958, 19.856], [-11.992, -11.749, 19.856], [-14.662, -5.238, 19.856], [-14.662, -8.028, 19.856], [-14.662, -10.818, 19.856], [-14.662, -13.609, 19.856], [-17.332, -9.888, 19.856], [-11.992, -3.378, 19.856], [-7.988, -6.168, 22.091], [-10.658, -5.238, 22.091], [-10.658, -8.028, 22.091], [-10.658, -10.818, 22.091], [-13.327, -4.308, 22.091], [-13.327, -7.098, 22.091], [-13.327, -9.888, 22.091], [-13.327, -12.679, 22.091], [-15.997, -8.958, 22.091], [-15.997, -11.749, 22.091]]}, "structure_relaxed_by_DFT": {"cell_angstrom": [[-5.339, 4.65, 0.0], [-5.339, -9.301, 0.0], [0.0, 0.0, 27.591]], "elements": ["Li", "Li", "Li", "Li", "Li", "Li", "O", "O", "O", "O", "O", "O", "Si", "Si", "Si", "Si", "Si", "Si", "O", "O", "O", "O", "O", "O", "O", "O", "O", "O", "O", "O", "Li", "Li", "Li", "Li", "Li", "Li", "Li", "Li", "Li", "Li", "Li", "Li", "O", "O", "O", "O", "O", "O", "Si", "Si", "Si", "Si", "Si", "Si", "O", "O", "O", "O", "O", "O", "O", "O", "O", "O", "O", "O", "Li", "Li", "Li", "Li", "Li", "Li", "W", "W", "W", "W", "W", "W", "W", "W", "W", "W", "W", "W", "W", "W", "W", "W", "W", "W", "W", "W", "W", "W", "W", "W", "W", "W", "W", "W", "W", "W", "W", "W", "W", "W", "W", "W", "W", "W", "W", "W"], "positions_angstrom": [[-4.538, -6.996, 5.5], [-4.538, 2.305, 5.5], [-4.538, -2.346, 5.5], [-6.14, -4.671, 5.5], [-0.801, -0.02, 5.5], [-6.14, -0.02, 5.5], [-9.691, -4.212, 5.651], [-4.352, 0.438, 5.651], [-4.352, -4.212, 5.651], [-6.327, -1.887, 5.651], [-6.327, -6.538, 5.651], [-6.327, 2.763, 5.651], [-7.082, -2.292, 6.988], [-7.082, -6.943, 6.988], [-1.743, -2.292, 6.988], [-8.936, -4.618, 6.988], [-3.597, 0.033, 6.988], [-3.597, -4.618, 6.988], [-7.385, -3.95, 6.983], [-2.046, 0.701, 6.983], [-7.385, 0.701, 6.983], [-8.633, -1.625, 6.983], [-8.633, -6.275, 6.983], [-3.294, -1.625, 6.983], [-6.351, -1.914, 8.359], [-6.351, -6.565, 8.359], [-6.351, 2.736, 8.359], [-9.667, -4.24, 8.359], [-4.328, 0.411, 8.359], [-4.328, -4.24, 8.359], [-6.178, -4.645, 8.622], [-0.838, 0.006, 8.622], [-6.178, 0.006, 8.622], [-4.501, -6.97, 8.622], [-4.501, 2.331, 8.622], [-4.501, -2.32, 8.622], [-7.14, -2.322, 10.019], [-7.179, -6.999, 10.026], [-1.864, -2.308, 10.036], [-8.823, -4.634, 10.03], [-3.504, -0.022, 10.027], [-3.509, -4.649, 10.021], [-6.959, -4.218, 10.292], [-1.646, 0.394, 10.356], [-7.037, 0.414, 10.349], [-8.964, -1.932, 10.303], [-3.693, 2.757, 10.36], [-3.727, -1.927, 10.283], [-4.387, -6.968, 11.648], [-4.473, 2.302, 11.674], [-4.435, -2.271, 11.672], [-6.218, -4.669, 11.626], [-0.872, 0.064, 11.717], [-6.27, -0.011, 11.681], [-9.981, -3.978, 11.659], [-4.741, 0.66, 11.586], [-4.709, -3.937, 11.714], [-6.007, -1.662, 11.676], [-5.919, -6.312, 11.539], [-5.975, 3.045, 11.745], [-9.025, -1.844, 13.002], [-3.71, 2.54, 13.061], [-3.639, -1.754, 12.949], [-7.055, -4.47, 12.97], [-1.547, 0.632, 13.046], [-6.963, 0.426, 13.054], [-8.856, -4.851, 13.152], [-3.381, 0.213, 13.116], [-3.452, -4.652, 13.139], [-7.288, -2.512, 13.14], [-7.153, -6.767, 13.086], [-1.907, -2.367, 13.18], [-9.308, -7.051, 15.369], [-11.935, -6.174, 15.668], [-12.01, -8.97, 15.362], [-11.975, -11.72, 15.697], [-14.714, -5.267, 15.598], [-14.665, -8.029, 15.604], [-14.67, -10.858, 15.412], [-14.688, -13.596, 15.697], [-17.315, -9.842, 15.471], [-12.002, -3.431, 15.46], [-7.971, -6.186, 17.622], [-10.654, -5.243, 17.693], [-10.649, -8.031, 17.641], [-10.66, -10.784, 17.687], [-13.341, -4.276, 17.64], [-13.318, -7.121, 17.676], [-13.335, -9.876, 17.644], [-13.33, -12.666, 17.7], [-15.989, -8.99, 17.652], [-16.013, -11.72, 17.64], [-9.323, -7.094, 19.857], [-11.993, -6.164, 19.857], [-11.993, -8.954, 19.857], [-11.993, -11.744, 19.857], [-14.663, -5.234, 19.857], [-14.663, -8.024, 19.857], [-14.663, -10.814, 19.857], [-14.663, -13.604, 19.857], [-17.332, -9.884, 19.857], [-11.993, -3.374, 19.857], [-7.988, -6.164, 22.092], [-10.658, -5.234, 22.092], [-10.658, -8.024, 22.092], [-10.658, -10.814, 22.092], [-13.328, -4.304, 22.092], [-13.328, -7.094, 22.092], [-13.328, -9.884, 22.092], [-13.328, -12.674, 22.092], [-15.998, -8.954, 22.092], [-15.998, -11.744, 22.092]]}, "run_times": ["search of a film's placings with PET-MAD (112 atoms): 116 s on 16 vCPUs (AMD EPYC).", "r²SCAN+rVV10 relaxation of a slab, 5 runs (40 to 112 atoms): 20 to 261 s each on 16 vCPUs (AMD EPYC, Intel Xeon).", "r²SCAN+rVV10 levels of a slab (112 atoms): 84 s on 16 vCPUs (Intel Xeon)."]}